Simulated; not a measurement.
{"formula": "CuTeBr", "space_group": "P2_1/c", "property": "electric field gradients and quadrupole couplings", "method": {"name": "r²SCAN+rVV10", "program": "dft", "known_error": "In our tests on 74 crystals, 83 quadrupole couplings of various elements lay typically 10% from the measured ones, and within 25% four times in five, though small ones can be far off."}, "notes": ["The gradients are for atoms at rest. Vzz is the tensor's principal value of largest size. A coupling is the size of eQVzz/h, for the isotope's tabulated quadrupole moment Q (Stone, IAEA, INDC(NDS)-0833, 2021).", "Spin–orbit coupling is left out, which can move the gradients at and beside Te. In our tests it moved some heavy elements' by next to nothing, and Bi's in Bi₂Se₃ by over half.", "The remaining notes are on the crystal's structure and ground state.", "r²SCAN binds monovalent Cu in halides too weakly against divalent Cu and the metal, by 0.3 to 0.5 eV for each Cu atom in our tests against measurement. So it makes the real CuCl, CuBr and CuI unstable, and halides with less Cu too stable.", "r²SCAN+rVV10 puts Cu's and Ag's filled d levels too high, so such a compound's gap is typically 1 to 2 eV too narrow, and can close."], "structure": {"cell": {"a": 6.846, "b": 7.403, "c": 6.628, "beta": 107.29}, "sites": [["Cu", "4e", 0.0719, 0.1666, 0.2706], ["Te", "4e", 0.1626, 0.6204, -0.0022], ["Br", "4e", 0.3054, 0.0996, 0.0813]], "relaxed_in": "r²SCAN+rVV10", "starting_structure": "a calculated one from the Alexandria database"}, "values": {"sites": {"Cu": {"Vzz_1e21_V_per_m2": -4.92, "asymmetry": 0.16, "Vzz_axis": "at 86° to its shortest bond (to Br)", "isotope": "63Cu", "quadrupole_coupling_size_MHz": 26.2, "highest_NQR_line_MHz": 13.1}, "Te": {"Vzz_1e21_V_per_m2": -48.3, "asymmetry": 0.76}, "Br": {"Vzz_1e21_V_per_m2": 24.5, "asymmetry": 0.3, "isotope": "79Br", "quadrupole_coupling_size_MHz": 183, "highest_NQR_line_MHz": 92.7}}}, "ground_state": {"method": "r²SCAN+rVV10", "program": "dft", "energy_above_hull_meV_per_atom": 8, "magnetic_order": "none"}, "notes_on_the_results": {"notes": ["By Löwdin's projections, Cu's d orbitals hold 9.67 electrons, and dxy + dx²−y² − (dxz + dyz)/2 − dz² is −0.26, with z along the axis of Vzz. These counts move charge from anions to cations, so they compare only between sites with like neighbours, and to about 0.03 electron. A positive imbalance makes Vzz more positive, but uneven p orbitals, which aren't counted, often outweigh it."]}, "run_times": {"this_property": ["r²SCAN+rVV10 single point with electric field gradients (12 atoms, 126 k-points): 40 s on 16 vCPUs (Intel Xeon).", "r²SCAN+rVV10 single point (12 atoms, 126 k-points): 20 s on 16 vCPUs (Intel Xeon).", "Together these used 16 vCPU-minutes."]}}